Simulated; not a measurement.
{"formula": "Ag2W2O7", "space_group": "P-1", "property": "point defect", "of": {"defect": "C on O's site", "site": ["O", "2i", 0.2987, 0.9016, 0.8046]}, "method": {"name": "HSE06 supercell at one k-point, with the atoms held where r²SCAN left them after a search in PBEsol, and corrected for its size", "program": "VASP 6.6.1, with our DFT code for the band gap and the permittivities, and pydefect 0.10.1 for the correction"}, "notes": ["Only the nearest neighbours are listed, so longer bonds may be left out.", "In such a compound of W, HSE06's gap may be too wide as well as too narrow, and the levels' depths err with it.", "The remaining notes are on the crystal's structure and ground state.", "r²SCAN puts Cu's and Ag's filled d levels too high, so such a compound's gap is typically 0.8 to 1.5 eV too narrow, and can close."], "caution": "Some of these results are doubtful; see the notes after them.", "values": {"host_band_gap_eV": 2.86, "stable_charges": null, "transition_levels": [{"charges": "+2/0", "above_valence_band_eV": null, "below_conduction_band_eV": null}, {"charges": "0/-2", "above_valence_band_eV": null, "below_conduction_band_eV": null}]}, "structure": {"cell": {"a": 6.014, "b": 7.084, "c": 7.605, "alpha": 72.55, "beta": 85.53, "gamma": 76.52}, "sites": [["Ag", "2i", 0.2212, 0.2132, 0.2452], ["Ag", "2i", 0.2237, 0.835, 0.539], ["W", "2i", 0.2321, 0.2465, 0.7239], ["W", "2i", 0.2254, 0.7906, 0.046], ["O", "2i", 0.0733, 0.7865, 0.2954], ["O", "2i", 0.1075, 0.1426, 1.0018], ["O", "2i", 0.1654, 0.5052, 0.6983], ["O", "2i", 0.2771, 0.5361, 0.0686], ["O", "2i", 0.2987, 0.9016, 0.8046], ["O", "2i", 0.3424, 0.2271, 0.5051], ["O", "2i", 0.482, 0.816, 0.1536]], "relaxed_in": "r²SCAN", "starting_structure": "a measured one from the Crystallography Open Database"}, "ground_state": {"method": "r²SCAN", "program": "our DFT code", "energy_above_hull_meV_per_atom": 0, "magnetic_order": "none"}, "notes_on_the_results": {"notes": ["Charges from +2 to −2 were calculated, in a supercell of 88 atoms whose images lie 10.1 Å apart. There, at one mean-value k-point, away from Γ, VASP relaxed 18 defect structures with PBEsol, and then, with r²SCAN, the best at each charge that the defect held. A relaxation stops, often at its first step in the second functional, once it is predicted to gain under 4 meV more in the first or 8 meV in the second, and that gain is counted. One that runs out of steps may have up to 50 meV left. The size correction (after Kumagai and Oba) uses a static permittivity of 10 to 21 by axis. Of three sites it is on the one that is lowest at a charge of −2, by 0.07 and 0.53 eV in PBEsol. Its other charges were started only there, and on another site its levels may differ. Of the seven sites that O has, only three were calculated.", "VASP then ran HSE06 on four of the defect's structures and on the perfect cell, with the atoms held. Those are the states that were stable in r²SCAN or might become so, and the hybrid hasn't tested any other charge. The valence-band top is the perfect cell's highest level, moved by r²SCAN's step from its k-point to the true top, and the gap of 2.9 eV is HSE06's by our DFT code. These values leave out spin–orbit coupling, which narrows the ground state's gap by 0.03 eV.", "As the Fermi level rises through the gap, the defect's charge seems to go from +2 to 0, then −2. (+2/0) isn't settled, and came out 1.13 eV above the valence-band top and 1.72 eV below the conduction-band bottom. It takes more than one electron at once, but there the charge +1 lies 0.07 eV higher, so near that a negative U isn't shown. (0/−2) isn't settled: at a charge of −1, the search for a trapped hole found only one that has at most a quarter of its orbital on any one atom, and whose depth this method can't give. Such a carrier can still be a small polaron that one atom shares with its neighbours. By r²SCAN or r²SCAN+rVV10, with the self-interaction taken out, most that we examined had over two thirds of their orbital on seven atoms. Whatever that state's energy, the charges 0 and −2 cross 2.04 eV above the valence-band top and 0.82 eV below the conduction-band bottom. The charge of 0 may not be stable at all, since the state at a charge of −1 may lie lower.", "Counting from the valence-band top, the study from r²SCAN's energies, in the same gap, has (+2/+1) at 0.89 eV; (+1/0) at 1.21 eV; (0/−2) unsettled at 1.91 eV.", "At a charge of −2, it has 2 W at 1.88 to 2.22 Å and 2 Ag at 2.11 to 2.25 Å, where O had 2 W at 1.83 to 2.28 Å and 1 Ag at 2.31 Å, and lies 0.3 Å off the site, and one Ag atom has moved 0.7 Å towards the defect's site. At a charge of 0, it has 1 O at 1.49 Å, where O had 1 W at 1.83 Å (of which 1 W is now 2.05 Å away), and lies 1.0 Å off the site, and one Ag atom has moved 1.6 Å towards the defect's site. At a charge of +2, it has 1 O at 1.29 Å, where O had 1 W at 1.83 Å (of which 1 W is now 2.11 Å away), and lies 1.7 Å off the site, and one O atom has moved 0.8 Å off its site.", "At a charge of +1, HSE06 leaves a force of 0.9 eV/Å, net of any in the perfect cell, on an atom of a localised state that misses being stable by 0.07 eV, so that state might gain up to some tenths of an eV by relaxing.", "The remaining notes are on the crystal's structure and ground state.", "The crystal's relaxation moved far from the starting structure."], "on_the_method": {"known_error": "Only two deep acceptors' levels were checked, which were 0.06 and 0.13 eV deeper than measured."}}, "run_times": {"this_property": ["Our DFT code, r²SCAN single point (22 atoms, 36 k-points): 13 s on 4 vCPUs (Intel Xeon 6975P-C).", "Our DFT code, HSE06 single point with band energies (22 atoms, 36 k-points, bands at 1 k-point): 2.8 min on 16 vCPUs (AMD EPYC).", "Our DFT code, r²SCAN single point with band energies (22 atoms, 72 k-points, bands at 4 k-points): 19 s on 4 vCPUs (AMD EPYC 9R45).", "Our DFT code, r²SCAN DFPT Γ-point phonons, permittivity and Born charges with their ground state (22 atoms, 60 k-points, further k-points of its own for the field's response): 10 s on one H100 GPU.", "pydefect, finite-size charge corrections, 28 runs: 2 to 8 s each on 4 vCPUs, summing to 93 s.", "Its runs, timed or not, include those on the perfect crystal, and the semilocal search for the defect's structures."]}}